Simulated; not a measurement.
{"formula": "Cs2TlAlH6", "space_group": "Fm-3m", "property": "refractive index and optical absorption", "method": {"name": "r²SCAN by independent particles, moved to HSE06's gap, without excitons, local fields, phonons or spin–orbit coupling", "program": "dft", "known_error": "In our tests on 54 crystals with direct gaps over 1.2 eV, it missed the refractive index measured below the gap by 3% on average, while Abbe numbers were about a quarter too high, and absorption near the edge was often only half the measured."}, "notes": ["The onsets share the error of HSE06's gap. In our tests on 150 semiconductors to which it gave 1 to 4 eV, HSE06 missed the measured gap by 0.3 eV on average, and was up to about 1 eV too narrow in ionic ones.", "The remaining notes are on the crystal's structure and ground state.", "The gap in r²SCAN is typically 20 to 30% too narrow, by our tests.", "With spin–orbit coupling a gap in r²SCAN is usually too narrow, so it needn't be nearer the real one than the gap without."], "caution": "Some of these results are doubtful; see the notes after them.", "values": {"refractive_index_at_long_wavelengths": 2.26, "electronic_permittivity": 5.12, "refractive_index_at_589_nm": 2.53, "abbe_number": null, "onset_of_direct_absorption_at_1_per_μm_eV": 2.65, "onset_above_band_gap_eV": 0.9, "onset_of_direct_absorption_at_10_per_μm_eV": 2.83, "direct_absorption_at_589_nm_per_μm": 0, "efficiency_of_an_ideal_solar_cell_0.5_μm_thick_by_direct_absorption_percent": 5.8}, "structure": {"cell": {"a": 8.831}, "sites": [["Cs", "8c", 0.25, 0.25, 0.25], ["Tl", "4a", 0, 0, 0], ["Al", "4b", 0.5, 0.5, 0.5], ["H", "24e", 0.2983, 0, 0]], "relaxed_in": "r²SCAN", "starting_structure": "a calculated one from the Materials Project"}, "ground_state": {"method": "r²SCAN", "program": "dft", "energy_above_hull_meV_per_atom": 63, "magnetic_order": "none"}, "notes_on_the_results": {"notes": ["Every transition is moved up by 0.34 eV, which makes the least direct gap 2.65 eV, as in HSE06. The band gap in HSE06 is 1.75 eV, and without phonons nothing is absorbed between the two.", "The transition across r²SCAN's least direct gap, at X, is allowed: its Kane energy 2|p|²/m is 1.85 eV, as a mean over polarisations. That is summed over the 2 transitions within about 0.03 eV of the lowest.", "Up to 10 eV, the mean ε₂, smoothed by 0.1 eV, has peaks of 6.9 at 3.2 eV, 8.0 at 4.0 eV, 3.6 at 5.5 eV and 5.4 at 8.9 eV.", "The index rises by 0.3698 from 656 to 486 nm, for an Abbe number of 4.1, which doesn't count, since the crystal absorbs at or near those wavelengths.", "Sunlight (AM1.5G) offers 21.1 mA/cm² above the band gap of 1.75 eV, of which a film 500 nm thick on a mirror, with no reflection at its front, absorbs 4.5 by direct transitions. With only the radiative loss of a perfect absorber with that gap, a film's efficiency would be 5.8%. With so indirect a gap a real film also absorbs with a phonon's help, as silicon does, and could be far more efficient.", "Spin–orbit coupling, which is left out, narrows the least direct gap by 0.57 eV, and may move the onsets by as much. The absorption at 589 nm could then be much stronger. A solar cell's efficiency could be far from this one."]}, "run_times": {"this_property": ["HSE06 single point with band energies (10 atoms, 5×5×5 k-mesh, bands at 3 k-points): 13 s on 16 vCPUs (AMD EPYC).", "r²SCAN single point with independent-particle optics (10 atoms, 5×5×5 k-mesh, 56 bands, k·p interpolation between the k-points): 20 s on 4 vCPUs (Intel Xeon).", "r²SCAN single point with independent-particle optics (10 atoms, 5×5×5 k-mesh, 1 k-point for the optics, 16 empty bands): 8 s on 4 vCPUs (Intel Xeon).", "Together these used 5.3 vCPU-minutes."]}}